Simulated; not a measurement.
{"film": "amorphous In–Ga–Zn oxide (In:Ga:Zn = 1:3:2)", "defect": "one H in an oxygen vacancy", "method": "Plane-wave PAW DFT in VASP 6.6.1, with the potentials In_d, Ga_d_GW, Zn, O and H, at 450 eV, in a periodic amorphous cell of about 72 metal atoms, made self-consistent at the one k-point (¼, ¼, ¼). Each run begins with a rough one in PBEsol, which in a charged cell gives a BRMIX warning, as it starts from neutral atoms. Every run is a single point at a structure that r²SCAN relaxed in our DFT code, in a cell that a learned potential had quenched. A defect's structure is a minimum from a search about one site. It needn't be the lowest there, nor its charge the stable one. The cell has one defect for about 100 O, and a uniform background cancels any charge. Its O are matched to the perfect film's by the least movement, which also names any vacant site, and a distance from the defect is from the nearest of that site and its H. r²SCAN and LAK are meta-GGAs, and HSE06 is a screened hybrid. A quadrupole coupling, as NMR sees it, is C_Q = eQV_zz/h, where V_zz is the largest principal value in size of the electric field gradient at the nucleus, with the atoms at rest and no spin. η is that tensor's asymmetry, from 0 to 1, and near 1 the sign of C_Q means little. Q is 2.85783 for ²H, −25.58 for ¹⁷O, 772 for ¹¹⁵In, 107 for ⁷¹Ga and 122 for ⁶⁷Zn, in mb (Pyykkö, Mol. Phys. 116, 1328, 2018), the last good to 8%. The cores are frozen, so their polarisation is left out. The atoms described are any H, any hydroxyl's O, the nearest metal to any H on metal and, where electrons are trapped, the nearby metal or pair of metals whose spheres gain most s electrons in r²SCAN. Beside an H, those must also match the metals that hold the electrons in our DFT code. If that leaves no O or no metal, the most changed one is added, which is that within 4 Å whose 1s level the defect moves most, up or down. In, Ga and Zn count as bonded to O within 2.65, 2.35 and 2.5 Å, and to H within 2.45, 2.2 and 2.25, and H to O within 1.3.", "film's_making": "The film is modelled by 8 cubic, periodic and stoichiometric cells of 168 atoms, with no surface and no hydrogen of their own. A learned potential cooled each from a melt, at 10 K/ps from 1,900 to 700 K, at no pressure. r²SCAN relaxed the cells to zero pressure, though a cube keeps a shear stress of about 1 GPa, and aged them: it put a vacancy (neutral, and +2) or a proton at each O, or a hydride beside each metal atom, relaxed, undid that and relaxed again, and kept any form that was over 0.04 eV lower with no O–O or metal–metal bond. A wider search can still find lower ones. A sputtered or ALD film isn't made so, and its structure may differ.", "known_errors": "Against PySCF's r²SCAN with all electrons in 11 small molecules, the gradients at In, Ga and Zn were on average 10 to 12% too small with the usual potentials, and 2 to 4% with semicore ones, which free the next s and p shells. With either they were about 4% too small at O, and 3% too large at H. In four cells of amorphous InGaZnO₄, semicore potentials raised In's by 10%, Ga's by 9% and Zn's by 4%. No value here is corrected for that. In five defects' cells with the usual potentials, a cutoff of 600 eV or four k-points moved an element's in r²SCAN by under 1% on average. No larger cell was tried, and no second code has repeated a film.", "lab_check": "Against seven measured couplings of Zn, Ga and O in crystalline oxides and hydroxides, r²SCAN's median miss was 20%, which misses our bar of 15%, LAK's 20% and HSE06's 18%. r²SCAN's were 20 to 26% too small at three Ga, 43% at the one Zn, and up to 17% too large at three O. With semicore potentials, which we tried afterwards, its median miss was 18%. We found none at In or H, or in a film.", "series": "Quadrupole couplings: single H atoms in oxygen vacancies in amorphous In–Ga–Zn oxide (In:Ga:Zn = 1:3:2)", "cell": {"name": "cell 3, site 142", "atoms_with_no_defect": "In12 Ga36 Zn24 O96", "side_Å": 12.78, "film's_density_g/cm³": 5.48}, "charge": "−1", "hydrogen_is": "H on metal", "metals_about_the_vacant_site_in_the_perfect_film": "In2GaZn", "atoms_within_4_Å_of_the_defect_or_described_below,_by_their_numbers_in_this_cell,_xyz_in_Å": "the vacant site: -0.11 0.12 0.02; H 167: 0.00 0.00 0.00; Ga 28: -0.90 -1.46 -0.16; In 9: 1.34 0.56 -1.12; O 127: -2.54 -0.74 -0.03; Zn 48: -2.42 1.00 -0.83; O 114: -1.53 2.31 0.35; O 115: 1.98 -1.84 -0.50; O 149: -0.51 -2.60 1.20; O 82: -0.60 -2.28 -1.75; O 129: 0.83 2.62 -1.25; In 11: -0.72 1.34 2.71; O 125: 0.92 -0.11 3.01; O 95: 0.89 0.49 -3.13; O 122: -2.07 0.31 -2.64; O 102: -2.31 0.04 2.59; O 83: 3.34 0.60 -0.60; O 152: 0.93 2.52 2.46; Ga 21: -0.63 3.63 -0.69; In 6: 1.47 -3.16 1.31; Ga 34: 2.30 1.18 2.79; In 4: -0.85 1.79 -3.47; Ga 17: -3.52 -1.02 1.61; Ga 31: 3.71 -1.25 -0.56; In 5: 1.23 -3.19 -2.01; Zn 71: 3.71 1.78 0.99", "about_this_form": ["A wider search in r²SCAN has since found a lower form at this site and charge.", "In r²SCAN this form's highest filled level lies over the conduction edge or within 0.3 eV of it, so in a larger cell the band may take its electrons.", "Its H is bonded as at charge +1, and metals nearby trap the two further electrons. Except in Ga-rich films with no In, such forms nearly always lie over their site's form at +1 in HSE06, even with the Fermi level at the conduction edge."], "nuclei": [{"nucleus": "²H of atom 167", "is": "an H on metal", "neighbours_(and_how_many_O_each_metal_has)": "Ga at 1.72 Å (3 O), In at 1.83 Å (4 O); nearest O at 2.65 and 2.75 Å", "C_Q_MHz": {"r²SCAN": 0.065, "LAK": 0.067, "HSE06": 0.068}, "η": {"r²SCAN": 0.36, "LAK": 0.35, "HSE06": 0.36}}, {"nucleus": "¹⁷O of atom 115", "is": "the most changed O within 4 Å", "neighbours_(and_how_many_O_each_metal_has)": "Ga at 1.83 Å (4 O), In at 2.16 Å (5 O), In at 2.30 Å (5 O), In at 2.55 Å (4 O)", "from_the_defect_Å": 2.75, "in_the_perfect_film": "Ga at 1.82 Å (4 O), In at 2.09 Å (5 O), In at 2.23 Å (5 O)", "moved_from_there_Å": 0.18, "in_the_perfect_film_in_r²SCAN": {"C_Q_MHz": 3.99, "η": 0.62}, "C_Q_MHz": {"r²SCAN": -2.74, "LAK": -2.56, "HSE06": -2.86}, "η": {"r²SCAN": 0.6, "LAK": 0.61, "HSE06": 0.58}}, {"nucleus": "⁷¹Ga of atom 28", "is": "the nearest metal to an H on metal", "neighbours": "O at 1.80, 1.81 and 1.81 Å; H at 1.72 Å; nearest metal Zn at 2.97 Å", "from_the_defect_Å": 1.72, "in_the_perfect_film": "O at 1.82, 1.83, 1.85 and 1.85 Å; nearest metal Zn at 2.87 Å", "moved_from_there_Å": 0.1, "in_the_perfect_film_in_r²SCAN": {"C_Q_MHz": 10.9, "η": 0.61}, "C_Q_MHz": {"r²SCAN": 26.1, "LAK": 26.1, "HSE06": 27.6}, "η": {"r²SCAN": 0.34, "LAK": 0.34, "HSE06": 0.33}}, {"nucleus": "⁷¹Ga of atom 34", "is": "a metal with a share of the trapped electrons", "neighbours": "O at 1.90, 1.91 and 1.95 Å; nearest metal Zn at 2.36 Å", "from_the_defect_Å": 3.81, "in_the_perfect_film": "O at 1.82, 1.84, 1.87 and 1.89 Å; nearest metal In at 2.89 Å", "moved_from_there_Å": 1.36, "s_electrons_gained_in_r²SCAN": 0.13, "in_the_perfect_film_in_r²SCAN": {"C_Q_MHz": -17.5, "η": 0.82}, "C_Q_MHz": {"r²SCAN": -22.1, "LAK": -23.5, "HSE06": -23.9}, "η": {"r²SCAN": 0.86, "LAK": 0.81, "HSE06": 0.81}}, {"nucleus": "⁶⁷Zn of atom 71", "is": "a metal with a share of the trapped electrons", "neighbours": "O at 1.98, 1.99 and 2.02 Å; nearest metal Ga at 2.36 Å", "from_the_defect_Å": 4.23, "in_the_perfect_film": "O at 1.92, 1.96, 2.03 and 2.06 Å; nearest metal Zn at 2.90 Å", "moved_from_there_Å": 0.3, "s_electrons_gained_in_r²SCAN": 0.09, "in_the_perfect_film_in_r²SCAN": {"C_Q_MHz": 32.6, "η": 0.32}, "C_Q_MHz": {"r²SCAN": 11.6, "LAK": 12.3, "HSE06": 13.1}, "η": {"r²SCAN": 0.37, "LAK": 0.47, "HSE06": 0.58}}], "other_atoms_within_4_Å": {"columns": "the atom (and its neighbours), its distance from the defect in Å, C_Q in MHz in the perfect film in r²SCAN, the same here in r²SCAN, LAK and HSE06, and η here in r²SCAN", "rows": ["In 9 (4 O and 1 H, was 5 O) 1.83 244 181 181 191 0.65", "O 127 (Ga2Zn) 2.58 3.84 4.56 4.22 4.76 0.44", "Zn 48 (4 O, was 5 O) 2.62 21.7 29.0 29.4 29.1 0.17", "O 114 (Ga2Zn, was InGa2Zn) 2.63 -1.96 2.48 2.36 2.57 0.38", "O 149 (InGaZn) 2.90 4.73 5.23 4.87 5.43 0.43", "O 82 (InGaZn) 2.94 4.57 5.00 4.62 5.24 0.70", "O 129 (InGa2) 2.95 3.54 4.51 4.19 4.73 0.20", "In 11 (5 O) 3.02 183 -388 -385 -414 0.64", "O 125 (InGa2) 3.15 4.54 3.90 3.68 4.01 0.76", "O 95 (In2GaZn) 3.29 -2.54 -3.14 -2.95 -3.25 0.48", "O 122 (InZn3) 3.31 -3.07 -3.18 -3.02 -3.33 0.23", "O 102 (InGa2) 3.39 4.97 4.63 4.19 4.91 0.44", "O 83 (In2GaZn, was InGaZn) 3.44 5.97 2.94 2.87 3.20 0.86", "O 152 (InGaZn) 3.58 4.77 5.27 4.85 5.54 0.46", "Ga 21 (4 O) 3.62 -17.7 -17.1 -17.2 -18.1 0.50", "In 6 (5 O) 3.72 -258 -294 -291 -312 0.78", "In 4 (5 O) 3.93 -118 -200 -199 -212 0.18", "Ga 17 (5 O) 3.94 -11.1 10.1 10.3 10.5 0.78", "Ga 31 (4 O) 3.96 -13.7 -20.5 -20.6 -21.3 0.84", "In 5 (5 O) 3.96 -231 -246 -244 -259 0.76"]}, "run_times": ["r²SCAN ground state, with core levels and field gradients, in VASP, 2 runs (168 atoms): 757 to 760 s each on 16 vCPUs (AMD EPYC).", "LAK ground state, with core levels and field gradients, in VASP (168 atoms): 1,033 s on 16 vCPUs (AMD EPYC).", "HSE06 ground state, with core levels and field gradients, in VASP (168 atoms): 3,137 s on 16 vCPUs (Intel Xeon)."]}